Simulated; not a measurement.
{"formula": "Ca4Ni3Ga", "space_group": "Pmm2", "property": "Bader charges", "method": {"name": "r²SCAN, with Bader's analysis of the density", "program": "our DFT code", "known_error": "In our tests on over 100 crystals, our DFT code's and VASP's mean charges of an element differed by 0.01 e in the median, and by about 0.3 e at most, in perchlorates, where our DFT code's match a calculation with all the electrons."}, "notes": ["A Bader charge is not an oxidation state: in a salt it's usually smaller, and in an alloy it also counts how the atoms share the space.", "Our own script averages the atoms' charges, and gives any maximum of the density on a bond between two like atoms of a non-metal or metalloid to those atoms.", "Electrons between the atoms, as in an electride, count as an atom's unless the density has a maximum there."], "values": {"mean_charges_e": {"Ca": 1.29, "Ni": -1.34, "Ga": -1.15}, "mean_basin_volumes_Å3": {"Ca": 16.1, "Ni": 29.3, "Ga": 32.1}}, "structure": {"cell": {"a": 4.115, "b": 4.313, "c": 10.38}, "sites": [["Ca", "1a", 0, 0, 0], ["Ca", "1b", 0, 0.5, 0.4935], ["Ca", "1c", 0.5, 0, 0.6971], ["Ca", "1d", 0.5, 0.5, 0.2204], ["Ni", "1a", 0, 0, 0.3116], ["Ni", "1b", 0, 0.5, 0.7989], ["Ni", "1c", 0.5, 0, 0.3999], ["Ga", "1d", 0.5, 0.5, 0.9045]], "relaxed_in": "r²SCAN", "starting_structure": "a calculated one from the Alexandria database"}, "ground_state": {"method": "r²SCAN", "program": "our DFT code", "energy_above_hull_meV_per_atom": 56, "magnetic_order": "none"}, "run_times": {"this_property": ["Our DFT code, r²SCAN single point with Bader charges (8 atoms, 486 k-points): 63 s on 4 vCPUs (AMD EPYC)."]}}